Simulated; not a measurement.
{"formula": "AlN", "space_group": "P6_3mc", "property": "the band gap in the modified Becke–Johnson potential, a semilocal stand-in for a hybrid", "method": {"name": "the mBJ potential, starting from the crystal as relaxed in r²SCAN", "program": "VASP 6.6.1", "run_in": "mBJ", "in_general": "Tran and Blaha's potential (2009) is made for gaps. It is self-consistent on the ground state's structure and magnetic order, without spin–orbit coupling. In our tests against measured gaps, it erred by 0.2 eV without bias for 29 common s–p semiconductors, where r²SCAN was 0.55 too low. mBJ averaged 0.7 too low for wide-gap insulators, 0.4 for empty d shells and 1.3 for copper(I). Open d shells can be far off. VASP gives the potential and its levels, and our own scripts find the band edges.", "caveats": ["The authors of mBJ fitted its two parameters to the measured band gaps of 23 solids, and this crystal may have been among them."]}, "structure": {"cell": {"a": 3.107, "c": 4.978}, "sites": [["Al", "2b", "1/3", "2/3", 0], ["N", "2b", "1/3", "2/3", 0.3816]], "relaxed_in": "r²SCAN", "starting_structure": "a measured one from the Crystallography Open Database"}, "values": {"band_gap_in_mBJ_in_eV": 5.52, "excess_of_the_least_direct_gap_over_the_band_gap_in_mBJ_in_eV": 0}, "notes_on_the_results": {"notes": ["Band gap in mBJ, by VASP, on the structure that r²SCAN gave: 5.52 eV, direct, at Γ.", "The potential's strength c, which follows from the cell's mean of |∇ρ|/ρ, is 1.30. Becke and Johnson's own potential has c = 1.", "Band gap in r²SCAN itself, by our DFT code in the ground state: 4.88 eV, direct, at Γ."]}, "run_times": {"this_calculation": ["VASP, mBJ ground state and band-edge search (4 atoms, 320 k-points): 30 s on 16 vCPUs (AMD EPYC)."]}}